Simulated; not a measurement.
{"formula": "HfTiRu", "space_group": "Amm2", "property": "orbital make-up of the electronic states", "method": {"name": "r²SCAN, with Löwdin's projections of the states", "program": "our DFT code", "known_error": "In our tests on 61 crystals, our DFT code and VASP agreed within 0.05 eV on a centre and 1 point on a share nine times in ten, but another choice of orbitals often changes a share by 10 to 60% of itself, and typically moves a centre by 0.1 eV, or by 0.3 for an early metal's d and 0.7 for a metal's p."}, "notes": ["Our DFT code projects the states on free atoms' orbitals, made orthogonal by Löwdin's method, and our own script averages over energy, so counts and shares are approximate.", "A shell's centre is the mean energy of the middle 80% of its filled states, over all its element's atoms, and its marks are the means around their 10% and 90% points. Its count includes its share of the bonds, so a formally empty shell has one too.", "Energies are from the Fermi level, and states are counted down to −12 eV, or −17 for Hf 5d and Ti 3d. A shell may have gaps between its marks, so its centre is a mean and needn't be a level. Weight in a distant band can pull a mark far out, and the centre too.", "Densities of states are of both spins, and are converged to about 5%, except beside narrow peaks and in dips. Those at the Fermi level are averaged over about 0.1 eV, so beside a steep edge they take in its tail.", "The rest of the states lies in shells that aren't named, such as most elements' outer s, or in no orbital, as between the atoms. Most metals' empty p shells aren't projected on, so their neighbours' counts and shares take in part of that weight.", "These states are calculated without spin–orbit coupling, which would split Hf 5d."], "structure": {"cell": {"a": 4.597, "b": 3.194, "c": 13.773}, "sites": [["Hf", "2a", 0, 0, 0], ["Hf", "2b", 0.5, 0, 0.1607], ["Ti", "2a", 0, 0, 0.3184], ["Ti", "2b", 0.5, 0, 0.4673], ["Ru", "2a", 0, 0, 0.6632], ["Ru", "2b", 0.5, 0, 0.8221]], "relaxed_in": "r²SCAN", "starting_structure": "a calculated one from the Alexandria database"}, "values": {"filled_shells": {"Hf 5d": {"electrons_per_atom": 3.1, "centre_eV": -2.23, "lower_mark_eV": -4.1, "upper_mark_eV": -0.5}, "Ti 3d": {"electrons_per_atom": 2.8, "centre_eV": -1.79, "lower_mark_eV": -3.8, "upper_mark_eV": -0.3}, "Ru 4d": {"electrons_per_atom": 7.4, "centre_eV": -2.74, "lower_mark_eV": -4.1, "upper_mark_eV": -1.4}}, "states_at_the_fermi_level_per_eV_per_atom": 0.7, "mean_states_per_eV_per_atom_in_ranges_from_the_fermi_level": {"−1.5 to 0 eV": 0.84, "−0.3 to 0 eV": 0.72, "0 to 0.3 eV": 0.55, "0 to 1.5 eV": 0.94}, "shares_at_the_fermi_level_percent": {"Ti 3d": 44, "Hf 5d": 30, "Ru 4d": 11, "the rest": 15}, "states_at_the_fermi_level_per_eV_per_atom_of_its_element": {"Hf 5d": 0.63, "Ti 3d": 0.92, "Ru 4d": 0.23}}, "ground_state": {"method": "r²SCAN", "program": "our DFT code", "energy_above_hull_meV_per_atom": 48, "magnetic_order": "none"}, "notes_on_the_results": {"notes": ["Within 1.5 eV of the Fermi level the density of states, per eV and atom and averaged over about 0.1 eV, is highest (1.69) at +1.30 eV. Within 1.5 eV of the Fermi level it is lowest (0.52) at +0.20 eV."]}, "run_times": {"this_property": ["Our DFT code, r²SCAN single point with density of states (6 atoms, 968 k-points, 6,174-point k-mesh for the density of states): 73 s on 16 vCPUs (AMD EPYC)."]}}